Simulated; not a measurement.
{"material": "amorphous Tm₀.₈Y₀.₂O₁.₅ on monolayer WS₂", "family": "amorphous insulators on monolayer channels", "design": {"channel": "WS2", "host": "Tm", "guest": "Y", "share": 0.2, "nitrogen": 0}, "what": "one periodic stack of partly crystallised Tm₀.₈Y₀.₂O₁.₅ and monolayer WS₂, with two interfaces", "formula": "Tm35W12Y9H8O70S24", "method": "A stack is periodic, with one perfect trigonal prismatic sheet of 12 formula units between the two faces of a film of the insulator. The film was melted and quenched alone by the learned potential PET-MAD, with every mass set to 25 u, and four hydrogens on each face, which extra anions balance (two H₂O in an oxide). Restraints kept it within 21 Å, the anions apart, and each hydrogen on an anion near its face. That potential, with D3's dispersion, laid the sheet on the film and set the stack's height. Then r²SCAN+rVV10 relaxed its atoms for up to about eight steps at Γ, and r²SCAN at one other k-point lined up the sheet and the film's middle by the potentials at their atoms. The insulator's edges are medians over 6 cells of the glass alone, which PET-MAD quenched and r²SCAN relaxed. They are from PBE0 with 1/ε∞ of exact exchange, in one snapshot of PET-MAD's zero-point and 300 K vibrations. The sheet is cut from the 2H crystal, as r²SCAN+rVV10 relaxes that. Its edges are the free sheet's in HSE06, each moved as spin–orbit coupling moves r²SCAN's. The code is our DFT code, but for the crystal, the spin–orbit shifts and the glass's ε∞, which are VASP's.", "check_against_measurements": {"summary": "This method failed its check, against 20 barriers for holes by photoemission on MoS₂ and WS₂ of one or more layers. A change of insulator was 1.31 eV off (root mean square), where 0.5 was allowed and predicting no change gives 1.28. The values were 1.0 eV off, and the worst, one each of TiO₂ and ZnO, 2.5 eV. Three changes of channel on silica were 0.95 eV off, against 0.57. Six conduction edges by internal photoemission were from 0.4 eV too low to 1.4 eV too high. These figures are from before hydrogen was tethered to the anions in the melt. The channel's gap, which the barrier for electrons subtracts, is unchecked, as are the density, the permittivity and the bonds.", "properties": {}}, "known_limit": "Where our DFT code holds a lanthanide's 4f shell in the core, it uses pslibrary's PAW files with an added f projector. That projector was set by agreement with VASP, so a repeat in VASP isn't wholly independent.", "caveats": ["The barriers rest on the dipoles of the film's faces, which the potential and the assumed amount of hydrogen set, and the standard errors leave that out. The potential feels no long-range field, and nothing keeps a film unpolarised. So a stack's barriers are for the film's middle, between faces whose own can differ by 2 eV. An insulator that is grown on a sheet may meet it quite differently, and its screening of the sheet's gap isn't included.", "A stack has a gap if r²SCAN gives it over 0.3 eV at its one k-point. The others are averaged in, and the mean is unsound if they are the majority.", "The learned potential treated Tm as Lu. DFT has Tm with its 4f shell in the core, so the edges leave out any 4f levels.", "By our own rule, a cell is partly crystallised if its cations' strongest Bragg peak is over half a perfect crystal's. Glassy ones have 0.15 to 0.4 of it, and some lie between.", "The hybrid's gaps of these glasses can miss those of real films by about 2 eV either way. Silica's is 9.9 eV against a measured 8.9 (Afanas'ev and Stesmans, 2000).", "The quick quench leaves defects in some films, such as molecules of water, or silicon with under four anions."], "this_stack": {"electron_barrier_ev": 3.275, "hole_barrier_ev": 0.334, "r2scan_gap_at_one_k_point_ev": 1.538}, "mean_of_all_stacks": {"electron_barrier_ev": 3.063, "hole_barrier_ev": 0.546, "percent_with_a_gap": 100.0}, "partly_crystallised": true, "strongest_bragg_peak_of_the_cations": 0.874, "closest_pair_across_without_hydrogen": {"atoms": "S–O", "angstrom": 2.92}, "hydrogens_on_no_anion": 0, "oxygens_with_two_or_more_hydrogens": 0, "quench_ps": 15.3, "structure_from_learned_potential": {"lattice_angstrom": [[10.97, 0.0, 0.0], [-5.485, 9.5, 0.0], [0.0, 0.0, 22.802]], "sites_fractional": [["W", 0.1565, 0.6478, 0.0671], ["S", 0.8234, 0.3144, 0.9985], ["S", 0.8224, 0.3134, 0.1362], ["W", 0.3219, 0.9798, 0.0667], ["S", 0.9901, 0.648, 0.9989], ["S", 0.9901, 0.648, 0.1363], ["W", 0.1569, 0.1468, 0.0682], ["S", 0.8229, 0.8131, 0.9988], ["S", 0.8223, 0.8129, 0.1363], ["W", 0.3238, 0.4802, 0.0677], ["S", 0.9903, 0.1449, 0.9999], ["S", 0.9893, 0.1471, 0.1366], ["W", 0.4876, 0.8115, 0.0671], ["S", 0.157, 0.4803, 0.9992], ["S", 0.1549, 0.4794, 0.1349], ["W", 0.4897, 0.3138, 0.0675], ["S", 0.1558, 0.9806, 0.9985], ["S", 0.1563, 0.9797, 0.1359], ["W", 0.6564, 0.6471, 0.0677], ["S", 0.3228, 0.3136, 0.9993], ["S", 0.3245, 0.3143, 0.1369], ["W", 0.825, 0.9793, 0.068], ["S", 0.4898, 0.6465, 0.9985], ["S", 0.49, 0.6474, 0.1362], ["W", 0.6564, 0.1493, 0.0672], ["S", 0.3224, 0.8133, 0.9979], ["S", 0.3237, 0.8153, 0.135], ["W", 0.8233, 0.4803, 0.0675], ["S", 0.489, 0.1471, 0.9984], ["S", 0.4877, 0.1456, 0.135], ["W", 0.9894, 0.8142, 0.0675], ["S", 0.6563, 0.4804, 0.999], ["S", 0.6568, 0.4806, 0.1357], ["W", 0.9884, 0.3123, 0.0674], ["S", 0.6574, 0.9812, 0.0013], ["S", 0.6566, 0.9799, 0.1336], ["Y", 0.7481, 0.1774, 0.7125], ["O", 0.2363, 0.1081, 0.7245], ["O", 0.5166, 0.7145, 0.7094], ["O", 0.3941, 0.4672, 0.6129], ["O", 0.6131, 0.9015, 0.4663], ["Tm", 0.0974, 0.5095, 0.3161], ["Tm", 0.9519, 0.9335, 0.56], ["Tm", 0.3143, 0.584, 0.565], ["O", 0.8887, 0.7328, 0.3312], ["O", 0.5192, 0.0711, 0.7387], ["Tm", 0.4354, 0.1724, 0.6857], ["O", 0.6557, 0.4171, 0.496], ["Y", 0.839, 0.0535, 0.4413], ["O", 0.213, 0.3947, 0.7207], ["O", 0.5221, 0.3719, 0.7348], ["Tm", 0.6306, 0.9252, 0.5654], ["O", 0.7719, 0.9014, 0.7777], ["Y", 0.8929, 0.4013, 0.8388], ["O", 0.4855, 0.3896, 0.3233], ["O", 0.0879, 0.8323, 0.5762], ["Tm", 0.1978, 0.3735, 0.8192], ["O", 0.5329, 0.7586, 0.3174], ["Tm", 0.5587, 0.7447, 0.8052], ["O", 0.1805, 0.0545, 0.342], ["O", 0.0431, 0.471, 0.4075], ["Tm", 0.7497, 0.4892, 0.7022], ["O", 0.4263, 0.2169, 0.5925], ["O", 0.8704, 0.4162, 0.7433], ["O", 0.0479, 0.1632, 0.7883], ["Tm", 0.8735, 0.7525, 0.8222], ["O", 0.3032, 0.5229, 0.3623], ["O", 0.6044, 0.0171, 0.2599], ["O", 0.9518, 0.6197, 0.8507], ["O", 0.8259, 0.0481, 0.3412], ["Tm", 0.0827, 0.4916, 0.7055], ["Tm", 0.9919, 0.6091, 0.5682], ["Tm", 0.7298, 0.4989, 0.2951], ["O", 0.7335, 0.8065, 0.5861], ["Tm", 0.0887, 0.869, 0.287], ["O", 0.2866, 0.6411, 0.2528], ["O", 0.6669, 0.9842, 0.6593], ["O", 0.7412, 0.1904, 0.4217], ["O", 0.0722, 0.1968, 0.4107], ["O", 0.0041, 0.2885, 0.8825], ["Y", 0.4304, 0.5456, 0.2827], ["O", 0.2979, 0.9594, 0.2559], ["O", 0.7285, 0.6478, 0.7462], ["O", 0.6178, 0.287, 0.2549], ["O", 0.4159, 0.8189, 0.7949], ["O", 0.6327, 0.2922, 0.8649], ["O", 0.4159, 0.5245, 0.8028], ["O", 0.7443, 0.4794, 0.3856], ["Y", 0.4025, 0.1645, 0.297], ["O", 0.269, 0.9375, 0.4632], ["Tm", 0.5053, 0.0232, 0.4402], ["Tm", 0.0422, 0.1367, 0.3168], ["O", 0.9092, 0.6279, 0.6478], ["O", 0.1461, 0.3381, 0.2701], ["O", 0.1704, 0.0972, 0.5377], ["O", 0.2712, 0.6383, 0.4801], ["Tm", 0.7283, 0.1836, 0.3227], ["Tm", 0.8484, 0.7054, 0.4212], ["O", 0.7637, 0.1665, 0.808], ["O", 0.3906, 0.8331, 0.392], ["O", 0.3081, 0.2646, 0.8528], ["Tm", 0.3414, 0.3186, 0.5406], ["O", 0.8666, 0.0851, 0.5391], ["Y", 0.7445, 0.8295, 0.6829], ["Tm", 0.9784, 0.291, 0.577], ["Tm", 0.3993, 0.8559, 0.2998], ["O", 0.1168, 0.5139, 0.8048], ["Tm", 0.3032, 0.998, 0.5575], ["Tm", 0.0866, 0.1676, 0.7007], ["O", 0.9379, 0.9115, 0.4592], ["O", 0.0653, 0.8424, 0.7734], ["O", 0.864, 0.378, 0.5415], ["O", 0.6314, 0.9206, 0.8744], ["Tm", 0.752, 0.8184, 0.3028], ["Tm", 0.8669, 0.056, 0.8443], ["O", 0.6691, 0.2915, 0.6546], ["O", 0.6579, 0.6392, 0.8687], ["O", 0.1631, 0.3552, 0.5315], ["O", 0.5352, 0.0682, 0.5339], ["Tm", 0.1811, 0.7437, 0.8098], ["Y", 0.1041, 0.8522, 0.6787], ["Tm", 0.1777, 0.7241, 0.4277], ["O", 0.1963, 0.717, 0.7143], ["Y", 0.5346, 0.4342, 0.4218], ["Tm", 0.4282, 0.8543, 0.6904], ["O", 0.4239, 0.7871, 0.5981], ["Tm", 0.6351, 0.2775, 0.5625], ["Y", 0.5181, 0.4085, 0.8308], ["Tm", 0.177, 0.0502, 0.8219], ["O", 0.5103, 0.0973, 0.3516], ["O", 0.8807, 0.3962, 0.2961], ["O", 0.1439, 0.7216, 0.332], ["O", 0.1144, 0.527, 0.6079], ["O", 0.9583, 0.2571, 0.6682], ["O", 0.9602, 0.9594, 0.2618], ["O", 0.9713, 0.6406, 0.4733], ["Tm", 0.5197, 0.0311, 0.8291], ["Tm", 0.1938, 0.4179, 0.4404], ["Tm", 0.1699, 0.0657, 0.4406], ["O", 0.6537, 0.6265, 0.2561], ["O", 0.653, 0.6768, 0.399], ["O", 0.325, 0.9626, 0.6485], ["Tm", 0.8393, 0.4106, 0.4474], ["O", 0.9764, 0.9659, 0.6569], ["Tm", 0.4773, 0.7053, 0.4186], ["O", 0.9776, 0.9469, 0.8688], ["O", 0.3672, 0.2395, 0.4541], ["O", 0.418, 0.5112, 0.4785], ["Tm", 0.4293, 0.4972, 0.7037], ["O", 0.3048, 0.9633, 0.8483], ["H", 0.6377, 0.9971, 0.2242], ["H", 0.1206, 0.3298, 0.2291], ["H", 0.259, 0.6436, 0.213], ["H", 0.6522, 0.2618, 0.221], ["H", 0.6599, 0.6547, 0.9102], ["H", 0.6185, 0.2828, 0.9068], ["H", 0.0256, 0.3005, 0.9236], ["H", 0.6071, 0.8945, 0.9148]]}, "structure_after_r2scan": {"lattice_angstrom": [[10.97, 0.0, 0.0], [-5.485, 9.5, 0.0], [0.0, 0.0, 22.802]], "sites_fractional": [["W", 0.1323, 0.6231, 0.0691], ["S", 0.7988, 0.2879, 0.0], ["S", 0.7998, 0.2881, 0.138], ["W", 0.2988, 0.9556, 0.0679], ["S", 0.9658, 0.6215, 0.9999], ["S", 0.9656, 0.6222, 0.1386], ["W", 0.1322, 0.1206, 0.0691], ["S", 0.7998, 0.7887, 0.9999], ["S", 0.7995, 0.7873, 0.1383], ["W", 0.3001, 0.4538, 0.0694], ["S", 0.9651, 0.1189, 0.0001], ["S", 0.9661, 0.1214, 0.1384], ["W", 0.4639, 0.786, 0.0698], ["S", 0.1345, 0.4568, 0.0013], ["S", 0.1306, 0.453, 0.1367], ["W", 0.4659, 0.2876, 0.0686], ["S", 0.1319, 0.955, 0.999], ["S", 0.1324, 0.9539, 0.1375], ["W", 0.6333, 0.6219, 0.069], ["S", 0.2985, 0.2875, 0.0001], ["S", 0.3, 0.2868, 0.1385], ["W", 0.8006, 0.9538, 0.0697], ["S", 0.4654, 0.621, 0.0003], ["S", 0.4668, 0.62, 0.1385], ["W", 0.6319, 0.1225, 0.0697], ["S", 0.2992, 0.788, 0.9996], ["S", 0.2992, 0.7921, 0.1371], ["W", 0.7995, 0.455, 0.0691], ["S", 0.4664, 0.1216, 0.9992], ["S", 0.4638, 0.1205, 0.1375], ["W", 0.9657, 0.7882, 0.0686], ["S", 0.633, 0.4551, 0.9999], ["S", 0.6325, 0.455, 0.1374], ["W", 0.9646, 0.2863, 0.0686], ["S", 0.6316, 0.9543, 0.0037], ["S", 0.6329, 0.9537, 0.1376], ["Y", 0.7586, 0.1854, 0.713], ["O", 0.2536, 0.1338, 0.7298], ["O", 0.5292, 0.726, 0.7112], ["O", 0.4087, 0.4749, 0.6117], ["O", 0.6183, 0.9092, 0.4663], ["Tm", 0.1026, 0.5086, 0.316], ["Tm", 0.9655, 0.9476, 0.5602], ["Tm", 0.3333, 0.5944, 0.5613], ["O", 0.8947, 0.7311, 0.3297], ["O", 0.5291, 0.0768, 0.7394], ["Tm", 0.4445, 0.1805, 0.6879], ["O", 0.5931, 0.3843, 0.4998], ["Y", 0.8415, 0.0559, 0.4403], ["O", 0.2216, 0.41, 0.7199], ["O", 0.5383, 0.3865, 0.7369], ["Tm", 0.6401, 0.9345, 0.5659], ["O", 0.7814, 0.9087, 0.7796], ["Y", 0.9011, 0.4113, 0.8388], ["O", 0.4958, 0.4009, 0.3207], ["O", 0.0905, 0.8387, 0.5762], ["Tm", 0.2061, 0.3867, 0.8174], ["O", 0.5388, 0.7705, 0.3027], ["Tm", 0.5665, 0.7549, 0.8063], ["O", 0.1751, 0.0531, 0.3398], ["O", 0.0587, 0.4773, 0.4064], ["Tm", 0.7634, 0.4967, 0.7007], ["O", 0.4323, 0.216, 0.5951], ["O", 0.8763, 0.4207, 0.745], ["O", 0.0559, 0.174, 0.7881], ["Tm", 0.8834, 0.7655, 0.8194], ["O", 0.3179, 0.537, 0.3601], ["O", 0.596, 0.031, 0.2563], ["O", 0.9566, 0.6293, 0.8513], ["O", 0.8171, 0.0437, 0.3365], ["Tm", 0.0858, 0.505, 0.7021], ["Tm", 0.0142, 0.6192, 0.5653], ["Tm", 0.7295, 0.4964, 0.2973], ["O", 0.7479, 0.8181, 0.5861], ["Tm", 0.0907, 0.8709, 0.2841], ["O", 0.2825, 0.6322, 0.2481], ["O", 0.6761, 0.9936, 0.6592], ["O", 0.7495, 0.1951, 0.4213], ["O", 0.06, 0.1963, 0.4055], ["O", 0.0108, 0.2968, 0.8836], ["Y", 0.4367, 0.5506, 0.2797], ["O", 0.3039, 0.9709, 0.2541], ["O", 0.7572, 0.6699, 0.7386], ["O", 0.6129, 0.2866, 0.252], ["O", 0.4238, 0.8287, 0.7978], ["O", 0.638, 0.2973, 0.8672], ["O", 0.4266, 0.5336, 0.8025], ["O", 0.7457, 0.4865, 0.391], ["Y", 0.4005, 0.1738, 0.3002], ["O", 0.2822, 0.955, 0.4609], ["Tm", 0.5136, 0.0325, 0.4407], ["Tm", 0.0362, 0.135, 0.3142], ["O", 0.9467, 0.6187, 0.6516], ["O", 0.1523, 0.3396, 0.2698], ["O", 0.1895, 0.1063, 0.5343], ["O", 0.2801, 0.6525, 0.478], ["Tm", 0.7245, 0.1856, 0.3245], ["Tm", 0.8543, 0.7143, 0.4198], ["O", 0.7711, 0.1758, 0.8094], ["O", 0.4031, 0.8485, 0.3867], ["O", 0.3152, 0.2789, 0.8571], ["Tm", 0.37, 0.3324, 0.539], ["O", 0.8754, 0.0945, 0.5372], ["Y", 0.7575, 0.8445, 0.6833], ["Tm", 0.9918, 0.3039, 0.574], ["Tm", 0.3902, 0.8476, 0.2942], ["O", 0.1225, 0.5248, 0.8053], ["Tm", 0.3106, 0.0008, 0.5595], ["Tm", 0.0997, 0.1821, 0.7001], ["O", 0.9448, 0.9205, 0.4586], ["O", 0.0803, 0.8576, 0.7747], ["O", 0.8704, 0.3918, 0.5373], ["O", 0.6436, 0.9336, 0.8764], ["Tm", 0.7537, 0.8159, 0.3016], ["Tm", 0.8769, 0.0672, 0.8452], ["O", 0.6774, 0.2967, 0.6557], ["O", 0.6661, 0.646, 0.8676], ["O", 0.1799, 0.3648, 0.53], ["O", 0.5413, 0.07, 0.5351], ["Tm", 0.1923, 0.755, 0.8107], ["Y", 0.107, 0.8509, 0.6794], ["Tm", 0.1891, 0.7367, 0.4249], ["O", 0.2086, 0.7281, 0.7166], ["Y", 0.5345, 0.4482, 0.4189], ["Tm", 0.4366, 0.8631, 0.6914], ["O", 0.4326, 0.7969, 0.5987], ["Tm", 0.642, 0.2789, 0.5633], ["Y", 0.5241, 0.4145, 0.832], ["Tm", 0.188, 0.0641, 0.8232], ["O", 0.5189, 0.1335, 0.3585], ["O", 0.8797, 0.3991, 0.3013], ["O", 0.1549, 0.7252, 0.3271], ["O", 0.131, 0.5336, 0.6044], ["O", 0.9669, 0.2687, 0.6659], ["O", 0.9587, 0.9568, 0.2574], ["O", 0.9789, 0.6476, 0.4697], ["Tm", 0.5309, 0.043, 0.8304], ["Tm", 0.2108, 0.412, 0.4381], ["Tm", 0.1711, 0.0739, 0.4394], ["O", 0.6607, 0.6251, 0.252], ["O", 0.6595, 0.6909, 0.3903], ["O", 0.3266, 0.9678, 0.6516], ["Tm", 0.8594, 0.4176, 0.4423], ["O", 0.9903, 0.977, 0.6569], ["Tm", 0.4842, 0.7172, 0.4183], ["O", 0.986, 0.9565, 0.8709], ["O", 0.3267, 0.2841, 0.4391], ["O", 0.4406, 0.5427, 0.48], ["Tm", 0.44, 0.5074, 0.7031], ["O", 0.3159, 0.9769, 0.8516], ["H", 0.6409, 0.9778, 0.246], ["H", 0.1307, 0.3381, 0.2286], ["H", 0.2434, 0.6273, 0.21], ["H", 0.6277, 0.2241, 0.227], ["H", 0.6872, 0.669, 0.9085], ["H", 0.624, 0.2917, 0.9091], ["H", 0.0413, 0.3166, 0.9237], ["H", 0.6145, 0.9004, 0.9157]]}, "definitions": "The barrier for holes is the channel's valence edge less the insulator's, and that for electrons is the insulator's conduction edge less the channel's. By our own rule, the glass's valence edge passes over one filled level for every 20 anions, which in oxides usually puts it 0.2 to 0.7 eV under the highest, and with nitrogen can put it further. Its conduction edge passes over up to as many empty levels that are spread over fewer than ten atoms.", "run_times": ["r²SCAN and HSE06 on the channel in our DFT code, 2 runs (3 to 12 atoms): 22 to 28 s each on 16 vCPUs (AMD EPYC, Intel Xeon).", "melt, quench and vibrations of the glass with PET-MAD, 6 runs (100 atoms): 1,908 to 2,593 s each on 4 vCPUs (AMD EPYC).", "r²SCAN relaxation of the glass in our DFT code, 6 runs (100 atoms): 196 to 420 s each on 16 vCPUs (AMD EPYC).", "levels of the glass in our DFT code, once with HSE06 and twice with dielectric-dependent PBE0, 6 runs (100 atoms): 284 to 430 s each on 16 vCPUs (AMD EPYC, Intel Xeon).", "melt and quench of the film with PET-MAD, 16 runs (122 atoms): 1,305 to 2,441 s each on 4 vCPUs (AMD EPYC).", "relaxation of the sheet on the film with PET-MAD and D3, 16 runs (158 atoms): 362 to 677 s each on 4 vCPUs (AMD EPYC, Intel Xeon).", "r²SCAN+rVV10 relaxation of the stack in our DFT code, 16 runs (158 atoms): 66 to 183 s each on 16 vCPUs (AMD EPYC, Intel Xeon)."]}